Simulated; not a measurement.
{"formula": "Mg3RhIn", "space_group": "Cmcm", "property": "relaxed structure and formation energy", "method": {"name": "r²SCAN", "program": "dft", "known_error": "On alloys and other crystals with few anions or none in our tests, it missed measured formation enthalpies by 0.05 eV per atom and volumes by 1.5% on average. Its competing phases and elements may have used any of our builds. Put on one zero, their energies agreed within 0.13 meV per atom in nine of ten, but about one magnetic run in fifty ended in another state."}, "notes": ["A learned potential took the relaxation's first steps, and DFT finished it. No distortion of lower symmetry was looked for, except any that an order of spins or orbitals brings, so the crystal may be unstable against one.", "The hull is built from a list of measured and predicted phases of these elements, in the same method. Most of those were relaxed by a learned potential and then loosely by DFT, which in a few left the potential's cell as it was.", "In our tests the cohesive energies of 22 transition metals missed by 0.4 eV per atom on average, and a compound carries its elements' errors in proportion.", "The states at the Fermi level are averaged over about 0.1 eV.", "A label such as Mg1 counts that element's sites, in the structure's order.", "The formation energy is relative to hcp Mg, fcc Rh and tetragonal In.", "Our list of phases has no other structure of this formula, so none was compared."], "values": {"formation_energy_eV_per_atom": -0.378, "energy_above_hull_meV_per_atom": 0, "cohesive_energy_eV_per_atom": 2.97, "band_gap_eV": 0.0, "states_at_fermi_level_per_eV_per_atom": 0.32, "unenhanced_sommerfeld_coefficient_mJ_per_K2_per_mol_of_atoms": 0.76, "density_g_per_cm3": 4.95, "volume_Å3_per_atom": 19.49, "magnetic_order": "none", "dimensions_of_bonding": 3, "is_polar": false, "nearest_neighbours_Å": {"Rh–In": 2.64, "Mg–Rh": 2.7}, "neighbours": {"Mg1": "3 Rh (1 at 2.72 and 2 at 3.14 Å), 8 Mg (2 at 3.12, 2 at 3.25 and 4 at 3.41 Å) and 4 In at 3.24 Å", "Mg2": "2 Rh at 2.70 Å, 7 Mg at 2.86 to 3.41 Å and 3 In (1 at 3.05 and 2 at 3.08 Å) [1 more Rh at 3.38 Å]", "Rh": "2 In at 2.64 Å and 7 Mg (4 at 2.70, 1 at 2.72 and 2 at 3.14 Å)", "In": "2 Rh at 2.64 Å (180° apart) and 10 Mg (2 at 3.05, 4 at 3.08 and 4 at 3.24 Å) [distorted cuboctahedron]"}, "lowest_mixture_of_other_formulas": [{"formula": "MgRhIn", "space_group": "P4_2/mmc", "share_of_atoms": 0.367, "formation_energy_eV_per_atom": -0.513, "structure_is_from": "Alexandria"}, {"formula": "Mg6RhIn2", "space_group": "P-62m", "share_of_atoms": 0.35, "formation_energy_eV_per_atom": -0.256, "structure_is_from": "Alexandria"}, {"formula": "Mg44Rh7", "space_group": "F-43m", "share_of_atoms": 0.283, "formation_energy_eV_per_atom": -0.228, "structure_is_from": "the Materials Project"}], "energy_above_that_mixture_meV_per_atom": -35}, "structure": {"cell": {"a": 4.441, "b": 9.87, "c": 8.891}, "sites": [["Mg", "4c", 0, 0.4204, 0.25], ["Mg", "8f", 0, 0.2987, 0.5893], ["Rh", "4c", 0, 0.145, 0.25], ["In", "4a", 0, 0, 0]], "relaxed_in": "r²SCAN", "before_relaxation": {"source": "a guess, made by putting other elements into another crystal's structure, and relaxing or resizing it with learned potentials", "space_group": "Cmcm", "cell": {"a": 4.415, "b": 9.888, "c": 8.873}, "sites": [["Mg", "4c", 0, 0.4244, 0.25], ["Mg", "8f", 0, 0.2968, 0.5885], ["Rh", "4c", 0, 0.1505, 0.25], ["In", "4a", 0, 0, 0]]}}, "notes_on_the_results": {"notes": ["The relaxed crystal is itself among the listed phases, one built by analogy with a form of Mg₃RhSn.", "No lower state came from starting with parallel or opposed spins."]}, "run_times": {"relaxation_and_ground_state": ["The learned potential PET-MAD, first guess at the structure, which DFT may not use (10 atoms): 13 s on 4 vCPUs (AMD EPYC).", "r²SCAN single point, 7 runs (10 atoms): from 11 s (180 k-points, light settings) to 32 s (180 k-points, spin-polarised, light settings) on 4 vCPUs (AMD EPYC), summing to 2.1 min.", "r²SCAN single point, 4 runs (20 atoms, spin-polarised, light settings): from 9 s (90 k-points) to 14 s (96 k-points) on 16 vCPUs (AMD EPYC), summing to 46 s.", "r²SCAN relaxation, 2 runs (10 atoms): 11 s (240 k-points, 6 steps) and 13 s (450 k-points, 5 steps) on 16 vCPUs (AMD EPYC).", "r²SCAN single point with band energies (10 atoms, 240 k-points, bands at 222 k-points): 13 s on 16 vCPUs (AMD EPYC).", "Together these used 31 vCPU-minutes."]}}